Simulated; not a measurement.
{"formula": "CaS2O3·6H2O", "space_group": "P-1", "property": "Seebeck coefficient against doping and temperature", "of": {"carriers": "electrons"}, "method": {"name": "Boltzmann equation at a constant relaxation time, on HSE06's bands with spin–orbit coupling, as our own script fitted them to its levels and r²SCAN's", "program": "The DFT code and BoltzTraP2 26.3.1", "known_error": "In our only tests with gaps over 1 eV in r²SCAN, on three oxides and TiCoSb, whose gaps reach 2.2 eV, it fell short of all 14 measured coefficients, typically by a third. Our checks add no k-points between the lines that a note describes, so a value can occasionally be off by several times what they show, above all where many bands cross near an edge, as in a supercell."}, "notes": ["Each mass is that of one parabolic band with as many electrons and the same conductivity or Seebeck coefficient.", "The values without an axis are for grains of all orientations side by side. In so low a symmetry the axes are the conductivity's principal ones, which are found anew at each doping and temperature.", "While one sign of carrier conducts, the coefficient depends on how the relaxation time changes with energy, and not on its length. The second set of values has scattering in proportion to the density of states, which in doped crystals missed measurements by more, nearly always falling short, and sometimes had the wrong sign.", "The highest power factor is sought among the dopings of 10¹⁷ to 10²¹ per cm³ that give the coefficient the carriers' own sign, and leave the Fermi level within 0.5 eV of the gap.", "Doping only moves the Fermi level in the static crystal's bands, which is crude at 10²¹ per cm³. Phonon drag and polarons are left out, and whether the crystal can be so doped or so heated isn't calculated.", "The remaining notes are on the crystal's structure and ground state.", "The gap in r²SCAN+rVV10 is typically 20 to 30% too narrow, by our tests."], "structure": {"cell": {"a": 5.708, "b": 7.355, "c": 11.074, "alpha": 72.07, "beta": 80.68, "gamma": 87.53}, "sites": [["Ca", "2i", 0.0895, 0.3903, 0.2635], ["H", "2i", -0.0102, 0.7783, 0.0988], ["H", "2i", 0.0329, 0.0395, 0.6163], ["H", "2i", 0.0722, 0.3355, 0.5464], ["H", "2i", 0.1317, 0.9689, 0.7459], ["H", "2i", 0.1707, 0.7297, 0.4744], ["H", "2i", 0.1922, 0.6594, 0.931], ["H", "2i", 0.2623, 0.7804, 0.1029], ["H", "2i", 0.3035, 0.3869, -0.0071], ["H", "2i", 0.3587, 0.6645, 0.8034], ["H", "2i", 0.3576, 0.189, 0.0893], ["H", "2i", 0.4462, 0.0633, 0.3535], ["H", "2i", 0.4619, 0.2226, 0.416], ["S", "2i", 0.3789, 0.1004, 0.8537], ["S", "2i", 0.4454, 0.3014, 0.6803], ["O", "2i", -0.0007, 0.7335, 0.5014], ["O", "2i", 0.0336, 0.9304, 0.6938], ["O", "2i", 0.137, 0.7068, 0.0886], ["O", "2i", 0.222, 0.5968, 0.8637], ["O", "2i", 0.2269, 0.4128, 0.6554], ["O", "2i", 0.3061, 0.3181, 0.0835], ["O", "2i", 0.3579, 0.576, 0.321], ["O", "2i", 0.4352, 0.2013, 0.3367], ["O", "2i", 0.4859, 0.7981, 0.4182]], "relaxed_in": "r²SCAN+rVV10", "starting_structure": "a measured one from the Crystallography Open Database"}, "values": {"net_doping_per_cm3": [1e+18, 1e+19, 1e+20, 1e+21], "seebeck_coefficient_microvolt_per_K": {"300 K": [-453, -259, -101, -34], "600 K": [-565, -369, -188, -66], "900 K": [-642, -444, -253, -92]}, "seebeck_coefficient_with_scattering_by_density_of_states_microvolt_per_K": {"300 K": [-395, -202, -42, 64], "600 K": [-490, -293, -106, 46], "900 K": [-561, -363, -169, 5]}, "seebeck_coefficient_by_axis_microvolt_per_K": {"best conducting": {"300 K": [-459, -266, -111, -29], "600 K": [-576, -379, -198, -59], "900 K": [-645, -447, -255, -83]}, "second": {"300 K": [-451, -258, -99, -56], "600 K": [-571, -375, -198, -94], "900 K": [-659, -462, -273, -122]}, "third": {"300 K": [-440, -246, -75, 37], "600 K": [-526, -329, -140, 7], "900 K": [-593, -395, -201, -32]}}, "conductivity_over_relaxation_time_1e18_per_ohm_m_s": {"300 K": [0.036, 0.36, 3.0, 11], "600 K": [0.024, 0.24, 2.0, 9.0], "900 K": [0.014, 0.14, 1.3, 7.0]}, "conductivity_over_relaxation_time_by_axis_1e18_per_ohm_m_s": {"best conducting": {"300 K": [0.054, 0.53, 4.8, 21], "600 K": [0.038, 0.38, 3.4, 16], "900 K": [0.023, 0.23, 2.1, 12]}, "second": {"300 K": [0.031, 0.31, 2.6, 10], "600 K": [0.021, 0.21, 1.8, 8.8], "900 K": [0.013, 0.13, 1.2, 7.3]}, "third": {"300 K": [0.024, 0.23, 1.7, 1.8], "600 K": [0.013, 0.13, 0.97, 2.1], "900 K": [0.0061, 0.06, 0.51, 1.8]}}, "fermi_level_above_the_conduction_band_bottom_eV": {"300 K": [-0.07, -0.01, 0.09, 0.24], "600 K": [-0.22, -0.1, 0.04, 0.21], "900 K": [-0.41, -0.23, -0.04, 0.17]}, "conductivity_mass_in_electron_masses": {"300 K": [0.77, 0.79, 0.93, 2.6], "600 K": [1.2, 1.2, 1.4, 3.1], "900 K": [2.0, 2.0, 2.2, 4.0]}, "seebeck_mass_in_electron_masses": {"300 K": [0.73, 0.73, 0.78, 1.1], "600 K": [0.87, 0.88, 0.93, 1.1], "900 K": [1.1, 1.1, 1.1, 1.1]}, "highest_power_factor_over_relaxation_time_1e10_W_per_m_K2_s": {"300 K": 3.3, "600 K": 7.4, "900 K": 9.3}, "doping_at_that_power_factor_per_cm3": {"300 K": 5e+19, "600 K": 2e+20, "900 K": 3e+20}, "seebeck_coefficient_at_that_power_factor_microvolt_per_K": {"300 K": -140, "600 K": -160, "900 K": -181}, "gap_of_these_bands_eV": 5.76}, "ground_state": {"method": "r²SCAN+rVV10", "program": "dft", "energy_above_hull_meV_per_atom": 12, "magnetic_order": "none"}, "notes_on_the_results": {"notes": ["The bands are r²SCAN's, corrected by a fit to HSE06's own levels at 37 k-points. Near the edges the fit misses a point that is left out of it by about 3 meV, on average.", "The bands have a gap of 5.76 eV, against a gap of 4.85 eV in r²SCAN with spin–orbit coupling.", "Within 0.3 eV of their bottom, the conduction bands have minima at Γ (one valley) and at Γ (one valley, 0.28 eV higher).", "The sums count the calculated bands' states within 1.2 eV of the band edges, with BoltzTraP2's limit on the Fermi function's argument (fd._FD_XMAX) set to 60. For the second set, our script finds the mean squared velocity at each energy in bins of 0.005 meV, on up to eight randomly shifted k-meshes.", "BoltzTraP2 interpolated the bands from 520 k-points that symmetry leaves distinct, and misses further points near the edges by about 1 meV. The crystal's lattice planes lie up to 10.4 Å apart, so each k-point near a band edge was put on a line of 12 across the zone, at right angles to those planes. As a check, the sums were repeated with lines of half as many, and with a Fourier series that is smoother from one line to the next, each time with other random shifts. That changes the given tables of Seebeck coefficients and conductivities by 4% or less, with a coefficient's size taken as at least 86 μV/K and at most 500.", "The remaining notes are on the crystal's structure and ground state.", "Its volume ends 5% smaller than in the measured structure from which it began. The calculation leaves out thermal and zero-point expansion."]}, "run_times": {"this_property": ["r²SCAN single point, 2 runs (48 atoms): 9 s (24 k-points) and 19 s (96 k-points) on 16 vCPUs (AMD EPYC).", "r²SCAN single point with band energies, 2 runs (48 atoms, 24 k-points): 11 s (bands at 22 k-points) and 30 s (bands at 103 k-points) on 16 vCPUs (AMD EPYC).", "r²SCAN+SOC single point with band energies, 6 runs (48 atoms, 24 k-points): from 24 s (bands at 7 k-points) to 1.7 min (bands at 83 k-points) on 16 vCPUs (Intel Xeon), summing to 4.9 min.", "Gaussian-process model of a hybrid's correction to the bands, 3 runs: 1 s each on 4 vCPUs (AMD EPYC), summing to 3 s.", "HSE06+SOC single point with band energies, 4 runs (48 atoms, 12 k-points, light settings): from 74 s (bands at 6 k-points) to 2.0 min (bands at 9 k-points) on 32 vCPUs (Intel Xeon), summing to 6.4 min.", "r²SCAN+SOC single point with band energies, 5 runs (48 atoms, 24 k-points): from 98 s to 3.0 min (both of those: bands at 80 k-points) on 16 vCPUs (Intel Xeon), summing to 13 min.", "BoltzTraP2, band interpolation and Boltzmann transport, 3 runs (48 atoms, 8 bands): from 13 s to 16 s (both of those: 520 irreducible k-points) on 4 vCPUs (AMD EPYC), summing to 44 s.", "BoltzTraP2, band interpolation and search for valleys (48 atoms, 8 bands, 125 irreducible k-points): 5 s on 4 vCPUs (AMD EPYC).", "Together these used 8.5 vCPU-hours."]}}